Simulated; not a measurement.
{"formula": "Ag2InAlSe4", "space_group": "I-4", "property": "point defect", "of": {"defect": "In on Ag's site", "site": ["Ag", "2a", 0, 0, 0]}, "method": {"name": "r²SCAN+rVV10 supercell at one k-point, searched from several starting structures in PBEsol, corrected for its size, and set against HSE06's band edges", "program": "VASP 6.6.1, with our DFT code for the band edges and the permittivity, and pydefect 0.10.1 for the correction", "known_error": "This sort of defect wasn't checked systematically, but donors' levels deeper than 0.1 eV were 0.4 eV from measured ones on average, and anion vacancies' 0.6 eV; formation energies were 0.5 eV off for Schottky and Frenkel pairs, nearly all in halides, and a like calculation of neutral oxygen vacancies was 0.8 eV off."}, "notes": ["Charges from +2 to 0 were calculated, in a supercell of 48 atoms whose images lie 11.1 Å apart. There, at one mean-value k-point, away from Γ, VASP relaxed eleven defect structures with PBEsol, and then, with r²SCAN+rVV10, the best at each charge that the defect held. A relaxation stops, often at its first step in the second functional, once it is predicted to gain under 4 meV more in the first or 8 meV in the second, and that gain is counted. One that runs out of steps may have up to 50 meV left. The size correction (after Kumagai and Oba) uses a static permittivity of 9.6 to 9.7 by axis. Of two sites it is on the one that is lowest at a charge of +2, by 0.10 eV in PBEsol. Its other charges were started only there, and on another site its levels may differ.", "The remaining notes are on the crystal's structure and ground state.", "r²SCAN+rVV10 puts Cu's and Ag's filled d levels too high, so such a compound's gap is typically 0.6 to 1.1 eV too narrow, and can close."], "caution": "Some of these results are doubtful; see the notes after them.", "structure": {"cell": {"a": 6.051, "c": 11.316}, "sites": [["Ag", "2a", 0, 0, 0], ["Ag", "2c", 0, 0.5, 0.25], ["In", "2b", 0, 0, 0.5], ["Al", "2d", 0, 0.5, 0.75], ["Se", "8g", 0.2292, 0.2652, 0.632]], "relaxed_in": "r²SCAN+rVV10", "starting_structure": "a calculated one from the Materials Project"}, "values": {"host_band_gap_eV": 1.61, "stable_charges": null, "transition_levels": [{"charges": "+2/+1", "above_valence_band_eV": null, "below_conduction_band_eV": null}, {"charges": "+1/0", "above_valence_band_eV": null, "below_conduction_band_eV": null}], "formation_energy_with_fermi_level_at_valence_band_top_eV": {"+2": -0.94, "+1": null, "0": 1.65}, "formation_energy_with_fermi_level_in_mid_gap_eV": null, "growth_for_these_energies": {"favours_the_defect": "most", "chemical_potentials_from_elements_at_0_K_eV": {"In": -0.82, "Ag": 0.0}, "in_equilibrium_with": ["elemental Ag", "solid AgAlSe₂ from the Materials Project", "solid AgIn₃Se₅ (structure by analogy)"]}, "opposite_growth": {"chemical_potentials_from_elements_at_0_K_eV": {"In": -1.73, "Ag": -0.16}, "in_equilibrium_with": ["solid AgAlSe₂ from the Materials Project", "solid AgSe₂ (structure by analogy)", "solid Ag₂Se from the Materials Project"], "adds_to_formation_energy_eV": 0.75}, "unpaired_electrons": {"+2": 0, "+1": 1, "0": 0}}, "ground_state": {"method": "r²SCAN+rVV10", "program": "our DFT code", "energy_above_hull_meV_per_atom": 1, "magnetic_order": "none"}, "notes_on_the_results": {"notes": ["Aligned by the mean electrostatic potential, HSE06's valence-band top lies 0.38 eV below r²SCAN+rVV10's, and its conduction-band bottom 0.21 eV above r²SCAN+rVV10's, whose gap is 1.01 eV with the supercell's settings. Unless it is said below, a deep level stays put while those edges move, so its depth changes by that edge's shift.", "The charges' crossing (+2/0) lies 1.30 eV above the valence-band top.", "At a charge of +2, it has 4 Se at 2.60 Å, where Ag had 4 Se at 2.63 Å. At a charge of 0, it has 3 Se at 2.76 to 2.84 Å, 1 Ag at 2.91 Å, 1 In at 3.14 Å and 1 Al at 3.29 Å, where Ag had 4 Se at 2.63 Å (of which 1 Se is now 3.75 Å away), and lies 1.5 Å off the site. At a charge of +1 the defect has the localised electron. 33% of its orbital is on one In, with 44% in all on four Se nearby. The In's 4 bonds to Se, of 2.60 Å, lengthen by 0.17 Å.", "The following capture's numbers are only for information, and aren't settled, since the energy of one of its two charges isn't. At a charge of +1 the defect can capture a hole from the valence-band top, which frees 1.11 eV. The atoms then move, by 4.1 amu^½ Å in mass-weighted distance, and give 0.44 eV to phonons, so the emission peaks at 0.67 eV. Of that relaxation, 0.07 eV is the correction for the cell's size, mostly for the ions' polarisation beyond it. The motion and its forces are only those within the cell. By the forces that set off that motion, the phonons' mean energy is 21 meV, and so the Huang–Rhys factor is 20. That makes the band 0.23 eV wide at half its height in the cold, and 0.36 eV at 300 K. The two states' parabolas cross 0.26 eV up, which is the classical barrier to capture without light. Any error in HSE06's gap passes into these energies.", "No run was made at a negative charge, since the search stops where PBEsol shows no level of the defect's own for more electrons, so such a state isn't ruled out.", "At a charge of +1 the electron is loosely trapped. In our tests such ones came out up to 1.1 eV deeper than in HSE06, so that charge's energy and levels aren't settled. That charge may be the lowest in mid-gap, so the energy there isn't settled.", "These numbers aren't settled, and are only for information. The charges that came out stable are +2, +1 and 0. With the Fermi level at the valence-band top, the formation energy came out at 0.16 eV at a charge of +1. A localised carrier's energy is from an orbital of the distorted cell without it, and moves with its band edge from r²SCAN to HSE06. Counted from the valence-band top, the runs put the level (+2/+1) at 1.11 eV and the level (+1/0) at 1.48 eV. In mid-gap the formation energy came out at 0.66 eV.", "With the Fermi level less than 0.47 eV above the valence-band top its energy is below zero, so it would form until it had pushed the Fermi level back.", "Places off the site weren't searched at a charge of +2, and so small an ion may lie lower at one. Only the nearest neighbours are listed, so longer bonds may be left out."]}, "run_times": {"this_property": ["Our DFT code, r²SCAN single point, 2 runs (8 atoms): 12 s (200 k-points) and 14 s (4×4×4 k-mesh) on 4 vCPUs.", "Our DFT code, r²SCAN single point with band energies, 3 runs (8 atoms): from 7 s (5×5×5 k-mesh, bands at 4 k-points) to 13 s (4×4×4 k-mesh, bands at 3 k-points) on 4 vCPUs, summing to 31 s.", "Our DFT code, HSE06 single point with band energies (8 atoms, 75 k-points, bands at 2 k-points): 43 s on 16 vCPUs (AMD EPYC).", "Our DFT code, r²SCAN DFPT Γ-point phonons, permittivity and Born charges with their ground state (8 atoms, 5×5×5 k-mesh, 8×8×8 k-mesh for the density and further k-points of its own for the field's response): 3.4 min on 4 vCPUs (AMD EPYC).", "pydefect, finite-size charge corrections, 12 runs: 2 to 3 s each on 4 vCPUs, summing to 25 s.", "Its runs, timed or not, include those on the perfect crystal, and any on an element, but not those behind its hull of competing phases."]}}